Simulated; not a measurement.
{"step": "C2H5* → C2H4* + H*", "face": "Ru(0001)", "about": "Part of a network of reactions for the thermal atomic layer deposition of Ru on itself. The slab was cut from the crystal at rev-vdW-DF2's lattice (a = 2.711, c = 4.276 Å), and is 6.4 Å thick, with its lowest 50% of atoms held. In rev-vdW-DF2's tests of this slab with Cl, CO and an adatom, a finer k-mesh than the energies' moved an energy of adsorption by up to 0.01 eV (0.5%), a wider cell (where the site was the same) by 0.01 eV (0.6%), and more held layers by 0.07 eV (3.3%), where the percentages are of those energies' mean size.", "method": "Plane-wave PAW DFT in our DFT code. rev-vdW-DF2 made the structures and vibrations, from starts that learned potentials proposed, and r²SCAN+rVV10, optB88-vdW and RPBE are single points on those structures. optB88-vdW is close kin to rev-vdW-DF2, so their agreement shows little, and RPBE has no dispersion, so it binds large fragments too weakly. A star marks what is adsorbed. Each fragment is alone in its cell on a clean face, where a film that grows is crowded and rough. Energies are electronic, with no zero-point energy unless they say so. The slab is Ru64, with its lowest 32 atoms held, in a cell of 1.02 nm² by 22.5 Å, with a dipole correction. Its k-mesh is 2×2 shifted for structures and 3×3 shifted for energies, which are extrapolated from a Gaussian smearing of 0.2 eV. Each energy had a search for lower electronic states. rev-vdW-DF2's also tested for a magnet, and the other methods have spin only where it found one. Wavenumbers are with the slab held still, so by the reduced mass the stretch of a bond to one of its atoms is too low, by up to about half where that atom is much the lighter. Reactants and products are each at their lowest found, and apart, from runs that aren't among those timed here. Atoms count as bonded within 1.22 times the sum of their covalent radii plus 0.1 Å, and hollows of different stacking aren't told apart.", "search": "The learned potential PET-MAD began 18 scans and 40 guesses with the bonds half made, and refined the lowest, which it also tried at 24 other places. Another learned potential climbed from 32 copies of the lowest tops. DFT tried 2 of the lowest paths, and a lower one may exist. Moves between sites and conformers are taken to be faster than the step. One calculator jumped between all these structures, which is the likely cause of any warning on its trajectory's energy.", "known_errors": ["Against 15 barriers of small molecules on Ru, Rh, Ir and NiAl, derived from measurements (three are those of functionals that match molecular beams, one of them RPBE), the mean absolute error was 0.41 eV (46% of the mean size) in rev-vdW-DF2, 0.50 (55%) in r²SCAN+rVV10, 0.35 (39%) in optB88-vdW and 0.16 (18%) in RPBE. On average rev-vdW-DF2 put the 7 from the gas 0.56 eV (77%) too low, the 5 splittings on the surface 0.29 eV (31%) too low and the 3 recombinations 0.28 eV (22%) too high. In rev-vdW-DF2, 29 differences between them of over 0.2 eV (0.87 on average) were 58% off, and 86% had the right sign. So rev-vdW-DF2 missed our pass mark (0.2 eV and 25%, with differences under 50% off and 85% right in sign). RPBE met it. Trends between faces are barely tested. No measured case had a halogen, a precursor or a large ligand, or was on Mo or a silicide.", "A random 162 steps were searched again on PET-MAD alone, about three times as hard and from another seed. In rev-vdW-DF2 its top was over 0.1 eV lower (about 14% of a typical barrier) in 24, and that much higher in 11. Only 10 of the lower ones were converged saddles that lead to the products, and those were at most 0.5 eV lower.", "As a test of the program alone, VASP made r²SCAN+rVV10 single points on the same structures for 1099 steps of smaller fragments without spin. Its barriers differed from our DFT code's by a mean 0.004 eV (0.6% of their mean size), and by at most 0.03."], "outcome": "The top is a saddle that was converged on DFT's forces, with a negative curvature along its mode. DFT relaxations from its two sides gave the structures before and after it. Those could stop at 0.05 eV/Å, so either may be a shelf and no true minimum.", "top_above_the_reactants_eV": {"rev-vdW-DF2": 0.22, "r²SCAN+rVV10": 0.18, "optB88-vdW": 0.33, "RPBE": 0.41, "range": "0.23 eV, 81% of their mean size (0.15 eV without RPBE)"}, "reaction_energy_eV": {"rev-vdW-DF2": -0.46, "r²SCAN+rVV10": -0.55, "optB88-vdW": -0.34, "RPBE": -0.21, "range": "0.34 eV, 87% of their mean size (0.21 eV without RPBE)", "signs": "agree"}, "rates": {"about": "By transition-state theory, at kT/h over the highest in free energy of the top and the two sides, with no tunnelling, diffusion or count of equivalent paths. Where two fragments meet, a constant is per site, and is to be multiplied by both coverages. The adsorbate's atoms vibrate harmonically on a rigid slab, with imaginary modes and those under 50 cm⁻¹ raised to that, which understates the entropy of what is loosely bound.", "°C": [200, 300, 400], "forward": {"rev-vdW-DF2_zero_point_change_to_the_top_eV": -0.14, "rev-vdW-DF2_prefactor_over_the_top_at_300_°C_per_s": "3.1e+12", "log10_rate_constant_per_s": {"rev-vdW-DF2": [11.5, 11.7, 11.9], "r²SCAN+rVV10": [12.0, 12.1, 12.2], "optB88-vdW": [10.4, 10.8, 11.1], "RPBE": [9.6, 10.1, 10.5], "range": [2.4, 2.0, 1.7], "range_without_RPBE": [1.6, 1.3, 1.1]}}, "backward": {"rev-vdW-DF2_zero_point_change_to_the_top_eV": 0.0, "rev-vdW-DF2_prefactor_over_the_top_at_300_°C_per_s": "1.5e+13", "log10_rate_constant_per_s": {"rev-vdW-DF2": [5.9, 7.2, 8.1], "r²SCAN+rVV10": [5.4, 6.8, 7.8], "optB88-vdW": [6.0, 7.3, 8.2], "RPBE": [6.5, 7.7, 8.6], "range": [1.1, 0.9, 0.8], "range_without_RPBE": [0.6, 0.5, 0.4]}}}, "in_rev-vdW-DF2": {"apart": {"C2H5*": "C to 3 Ru; H to 1 Ru (×2)", "C2H4*": "C to 2 Ru (×2); H to 1 Ru (×2)", "H*": "H to 3 Ru"}, "along_the_path": {"before": {"eV_against_the_top_on_the_structures_mesh": -0.14, "parting_C4–H6_Å": 1.17, "bonded": "C to 3 Ru; C to 1 Ru; H to 1 Ru"}, "top": {"eV_against_the_top_on_the_structures_mesh": 0.0, "parting_C4–H6_Å": 1.49, "bonded": "C to 3 Ru; C to 1 Ru; H to 1 Ru"}, "after": {"eV_against_the_top_on_the_structures_mesh": -0.45, "parting_C4–H6_Å": 2.35, "bonded": "C to 3 Ru; H to 1 Ru (×2); C to 1 Ru; H to 3 Ru"}}, "at_the_top": {"bonds_to_the_slab_Å": {"C1–Ru(s)": [2.21, 2.34, 2.34], "C4–Ru(s)": [2.23], "H6–Ru(s)": [1.72]}, "own_bonds_Å": {"C1–H2": 1.14, "C1–H3": 1.14, "C1–C4": 1.48, "C4–H5": 1.09, "C4–H7": 1.09}, "bader_charge_e": -0.25, "bader_charges_e": {"C1": -0.29, "H2": 0.03, "H3": 0.03, "C4": -0.09, "H5": 0.06, "H6": -0.04, "H7": 0.06}, "work_function_eV": {"clean": 5.3, "with_it": 4.59}, "d_band_centre_of_the_bonded_atoms_when_clean_eV": -1.46, "largest_move_of_a_slab_atom_Å": 0.12, "wavenumbers_cm-1": "889i 124 153 251 323 333 484 668 870 1000 1029 1085 1116 1188 1237 1405 1701 2493 2543 2995 3072", "structure_Å": "C1 0.00 0.00 1.72; H2 -0.07 1.10 2.00; H3 -0.99 -0.49 2.00; C4 1.16 -0.67 2.34; H5 1.85 -0.01 2.88; H6 2.22 -1.28 1.49; H7 0.94 -1.60 2.88; Ru(s) -1.41 -0.78 0.03; Ru(s) -0.03 1.61 0.03; Ru(s) 1.32 -0.76 0.12"}}, "run_times": ["a search for a fragment's poses with the learned potential PET-MAD (71 atoms): 97 s on 16 vCPUs (AMD EPYC).", "a search for a step's saddles with the learned potential PET-MAD (71 atoms): 497 s on 16 vCPUs (AMD EPYC).", "rev-vdW-DF2 search for a saddle and its ends in our DFT code, with the learned potential PET-MAD choosing the steps (71 atoms): 419 s on 16 vCPUs (AMD EPYC).", "rev-vdW-DF2 relaxation of a slab in our DFT code (64 atoms): 29 s on 16 vCPUs (AMD EPYC).", "rev-vdW-DF2 single point on a slab in our DFT code, with a search for lower electronic states, 3 runs (64 to 71 atoms): 16 to 310 s each on 16 vCPUs (AMD EPYC).", "r²SCAN+rVV10 single point on a slab in our DFT code, with a search for lower electronic states, 2 runs (64 to 71 atoms): 130 to 138 s each on 16 vCPUs (AMD EPYC).", "optB88-vdW single point on a slab in our DFT code, with a search for lower electronic states, 2 runs (64 to 71 atoms): 32 to 52 s each on 16 vCPUs (AMD EPYC).", "RPBE single point on a slab in our DFT code, with a search for lower electronic states, 2 runs (64 to 71 atoms): 24 to 39 s each on 16 vCPUs (AMD EPYC).", "searches for saddles and their ends with a learned potential, and not DFT (71 atoms): 14 s on one shared H100.", "rev-vdW-DF2 force constants of an adsorbate by finite differences in our DFT code, 2 runs (71 atoms): 192 to 356 s each on 16 vCPUs (AMD EPYC)."]}